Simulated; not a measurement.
{"formula": "EuS", "space_group": "Pm-3m", "property": "magnetic ordering temperature, exchange couplings and magnons", "method": {"name": "r²SCAN+U (U = 5.4 eV on Eu) linear response, with a classical Monte Carlo", "program": "The DFT code and UppASD 6.0.2"}, "notes": ["The spins are turned slightly, with all the electrons free to relax, and the energy is mapped on E = −Σ J e·e over pairs of unit vectors, so a positive J favours parallel spins.", "The magnons are from linear spin-wave theory without anisotropy.", "The Curie–Weiss temperature is much rougher than an ordering temperature, and can have the wrong sign where couplings compete.", "A coupling's neighbours are the number of such pairs that an atom of its first site has, on average.", "The remaining notes are on the crystal's structure and ground state.", "r²SCAN can make the volume of a compound of divalent Eu 5% too small.", "r²SCAN can choose the wrong magnetic order in a metal."], "caution": "Some of these results are doubtful; see the notes after them.", "values": {"curie_temperature_K": 38, "mean_field_temperature_K": 56, "curie_weiss_temperature_K": 56, "model_keeps_the_order": true, "magnon_bandwidth_meV": 6.8, "spin_wave_stiffness_meV_Å2": 7.2, "exchange_stiffness_pJ_per_m": 0.44, "mean_spins_with_what_they_induce_μB": {"Eu": 7.0}, "chief_couplings": [{"pair": "Eu–Eu", "distance_Å": 3.58, "neighbours": 6, "J_meV": 2.43}, {"pair": "Eu–Eu", "distance_Å": 5.06, "neighbours": 12, "J_meV": 0.25}, {"pair": "Eu–Eu", "distance_Å": 6.2, "neighbours": 8, "J_meV": -0.42}]}, "measured": ["Measured on EuS (NaCl type, Fm-3m): Curie temperature 17 K (approximate).", "Measured on EuS (rock salt, Fm-3m): Curie temperature 16.5 K (undoped, insulating).", "Measured on EuS (NaCl type, Fm-3m): Curie temperature 16.426 K.", "Measured on EuS (Fm-3m): Curie-Weiss temperature 19 K.", "Measured on EuS (NaCl type, Fm-3m): Curie-Weiss temperature 19 K."], "structure": {"cell": {"a": 3.581}, "sites": [["Eu", "1a", 0, 0, 0], ["S", "1b", 0.5, 0.5, 0.5]], "relaxed_in": "r²SCAN", "starting_structure": "a calculated one from the Open Quantum Materials Database"}, "ground_state": {"method": "r²SCAN", "program": "dft", "energy_above_hull_meV_per_atom": 334, "magnetic_order": "ferromagnetic"}, "notes_on_the_results": {"notes": ["Europium's couplings are weak, so they can be sensitive to the PAW data, to the U, and to the orbitals on which that acts, which here are orthogonalised pseudo-atomic ones.", "In this calculation it is an insulator, with a gap of 0.67 eV. That is judged on a k-mesh, between whose points so narrow a gap may close.", "All of one atom's couplings add up to: Eu +14.5 meV. The model fades them out between 7 and 14 Å, and each sum is of the faded ones, though the chief couplings are given whole.", "In the model this order is stable against every small turn, so no spiral, canting or other order lies lower.", "The response is on a k-mesh of 729 points, with a smearing of 0.05 eV.", "The remaining notes are on the crystal's structure and ground state.", "The crystal lies 334 meV per atom above another structure of this formula, a measured one (COD 8104348) in space group Fm-3m.", "r²SCAN puts europium's filled 4f states too high, which often closes a gap, and then makes its magnetic order unreliable. In that functional the crystal's electrons nearly fill whole bands, so the real one may well be a semiconductor."]}, "run_times": {"this_property": ["r²SCAN+U single point (2 atoms, 500 k-points, spin-polarised, light settings): 5 s on 4 vCPUs (Intel Xeon).", "r²SCAN+U single point with exchange couplings (2 atoms, 9×9×9 k-mesh, spin-polarised): 2.4 min on 4 vCPUs (Intel Xeon).", "UppASD, classical Heisenberg Monte Carlo temperature scan with the model's ground state and spin waves (1 spin and 125 couplings per cell, supercells of some thousands of spins): 4.2 min on 2 vCPUs (Intel Xeon).", "Together these used 19 vCPU-minutes."]}}